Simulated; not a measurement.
{"formula": "CsNi(CN)2Br", "space_group": "I4/mmm", "property": "orbital make-up of the electronic states", "method": {"name": "r²SCAN, with Löwdin's projections of the states", "program": "our DFT code", "known_error": "In our tests on 61 crystals, our DFT code and VASP agreed within 0.05 eV on a centre and 1 point on a share nine times in ten, but another choice of orbitals often changes a share by 10 to 60% of itself, and typically moves a centre by 0.1 eV, or by 0.3 for an early metal's d and 0.7 for a metal's p."}, "notes": ["Our DFT code projects the states on free atoms' orbitals, made orthogonal by Löwdin's method, and our own script averages over energy, so counts and shares are approximate.", "A shell's centre is the mean energy of the middle 80% of its filled states, over all its element's atoms, and its marks are the means around their 10% and 90% points. Its count includes its share of the bonds, so a formally empty shell has one too.", "What a shell has below the lowest energy that is counted, as in the 2s bands of N, O and F, is left out, so its count can be short.", "Energies are from the valence-band top, and states are counted down to −12 eV, or −17 for Cs 5p. A shell may have gaps between its marks, so its centre is a mean and needn't be a level. Weight in a distant band can pull a mark far out, and the centre too.", "The shares of the highest filled and the lowest empty state are means over any states that are degenerate with them. Those within 0.3 eV can differ, since a flatter band nearby can outweigh that state.", "The rest of the states lies in shells that aren't named, such as most elements' outer s, or in no orbital, as between the atoms. Most metals' empty p shells aren't projected on, so their neighbours' counts and shares take in part of that weight.", "The empty d shell of Cs isn't projected on, so the other atoms' shares take in part of that weight.", "These states are calculated without spin–orbit coupling, which would split Br 4p and Cs 5p.", "The remaining notes are on the crystal's structure and ground state.", "r²SCAN can choose the wrong magnetic order, or give one to a crystal that really has none."], "caution": "The crystal's structure or ground state is in some doubt; see the notes after the results.", "values": {"filled_shells": {"Cs 5p": {"electrons_per_atom": 6.0, "centre_eV": -7.62, "lower_mark_eV": -7.7, "upper_mark_eV": -7.3}, "Ni 3d": {"electrons_per_atom": 8.5, "centre_eV": -2.14, "lower_mark_eV": -5.4, "upper_mark_eV": -0.8}, "C 2p": {"electrons_per_atom": 2.5, "centre_eV": -4.59, "lower_mark_eV": -7.5, "upper_mark_eV": -2.7}, "N 2p": {"electrons_per_atom": 3.7, "centre_eV": -4.56, "lower_mark_eV": -7.6, "upper_mark_eV": -2.2}, "Br 4p": {"electrons_per_atom": 5.7, "centre_eV": -1.71, "lower_mark_eV": -3.2, "upper_mark_eV": -1.0}}, "shares_within_0.3_eV_of_the_valence_band_top_percent": {"Ni 3d": 60, "Br 4p": 28, "N 2p": 2, "C 2p": 2, "the rest": 7}, "shares_within_0.3_eV_of_the_conduction_band_bottom_percent": {"Ni 3d": 70, "Br 4p": 16, "N 2p": 5, "C 2p": 3, "the rest": 7}, "shares_of_the_highest_filled_state_percent": {"Ni 3d": 55, "Br 4p": 33, "N 2p": 3, "C 2p": 2, "the rest": 7}, "shares_of_the_lowest_empty_state_percent": {"Ni 3d": 67, "Br 4p": 13, "N 2p": 7, "C 2p": 5, "the rest": 7}}, "structure": {"cell": {"a": 7.124, "c": 11.552}, "sites": [["Cs", "4d", 0, 0.5, 0.25], ["Ni", "2a", 0, 0, 0], ["Ni", "2b", 0, 0, 0.5], ["C", "8h", 0.1827, 0.1827, 0], ["N", "8h", 0.2981, 0.2981, 0], ["Br", "4e", 0, 0, 0.2734]], "relaxed_in": "r²SCAN", "starting_structure": "a calculated one from the Open Quantum Materials Database"}, "ground_state": {"method": "r²SCAN", "program": "our DFT code", "energy_above_hull_meV_per_atom": 161, "magnetic_order": "antiferromagnetic"}, "notes_on_the_results": {"notes": ["The highest energy at which Cs 5p holds most of the states is −7.45 eV, with no empty range between that and the next filled states.", "The remaining notes are on the crystal's structure and ground state.", "Without a U, the gap in r²SCAN of a compound with moments on an open d shell can be several times too narrow."]}, "run_times": {"this_property": ["Our DFT code, r²SCAN single point with density of states (28 atoms, 4×4×4 k-mesh, 9×9×9 k-mesh for the density of states, spin-polarised): 7.2 min on 16 vCPUs (AMD EPYC)."]}}